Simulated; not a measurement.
{"formula": "TbY4N5", "space_group": "I4/mmm", "property": "refractive index and optical absorption", "method": {"name": "r²SCAN by independent particles, moved to HSE06's gap, without excitons, local fields, phonons or spin–orbit coupling", "program": "our DFT code", "known_error": "We have no test with 4f electrons held in the core, and in our tests on 54 other crystals with direct gaps over 1.2 eV, it missed the refractive index measured below the gap by 3% on average."}, "notes": ["The 4f electrons of Tb are held in the core, so every transition from or to them is missing, and the real crystal can absorb light below these onsets.", "The onsets share the error of HSE06's gap. In our tests on six semiconductors with 4f electrons in the core, HSE06's gap was narrower than the measured one, mostly an edge of absorption, by 0.35 eV on average and by up to 0.6.", "Coordinates of k are in the reciprocal axes of the conventional cell.", "The remaining notes are on the crystal's structure and ground state.", "Tb is calculated as trivalent, with its 4f electrons held in the core, so their moment and levels are left out. Its PAW file is pslibrary's, regenerated with an added f projector that was set by agreement with VASP."], "values": {"refractive_index_at_long_wavelengths": 2.95, "electronic_permittivity": 8.67, "refractive_index_at_589_nm": 2.99, "refractive_index_at_589_nm_by_polarisation": {"across c": 2.99, "along c": 2.98}, "birefringence_at_long_wavelengths": 0.005, "birefringence_at_589_nm": 0.011, "abbe_number": null, "onset_of_direct_absorption_at_1_per_μm_eV": 1.38, "onset_above_band_gap_eV": 0.36, "onset_of_direct_absorption_at_10_per_μm_eV": 1.54, "direct_absorption_at_589_nm_per_μm": 19, "efficiency_of_an_ideal_solar_cell_0.5_μm_thick_by_direct_absorption_percent": 24.1}, "structure": {"cell": {"a": 3.466, "c": 24.509}, "sites": [["Tb", "2a", 0, 0, 0], ["Y", "4e", 0, 0, 0.2001], ["Y", "4e", 0, 0, 0.3997], ["N", "2b", 0, 0, 0.5], ["N", "4e", 0, 0, 0.1004], ["N", "4e", 0, 0, 0.3]], "relaxed_in": "r²SCAN", "starting_structure": "a calculated one from the Alexandria database"}, "ground_state": {"method": "r²SCAN", "program": "our DFT code", "energy_above_hull_meV_per_atom": 0, "magnetic_order_without_4f_moments": "none"}, "notes_on_the_results": {"notes": ["Every transition is moved up by 0.51 eV, which makes the least direct gap 1.13 eV, as in HSE06. The band gap in HSE06 is 1.02 eV, and without phonons nothing is absorbed between the two.", "The transition across r²SCAN's least direct gap, at a point near k = (0, 0, 0.5), is weak: its Kane energy 2|p|²/m is 0.05 eV, as a mean over polarisations (0.07 across c and 0.00 along c). That is summed over the 2 transitions within about 0.03 eV of the lowest. The first transition at that point whose mean Kane energy is 1 eV or more lies 0.35 eV higher.", "The polarisations' onsets lie close together: their spread, from where one reaches 1 per μm to where all do, is 0.01 eV.", "Up to 8 eV, the mean ε₂, smoothed by 0.1 eV, has a peak of 5.4 at 2.0 eV.", "Light of 589 nm lies above the direct gap, so the index there is the real part of a complex one, which we haven't tested and which can change fast with the wavelength. The mean index doesn't rise from 656 nm to 486, where it is 3.15 and 2.78, so it has no Abbe number.", "Sunlight (AM1.5G) offers 47.0 mA/cm² above the band gap of 1.02 eV, of which a film 500 nm thick on a mirror, with no reflection at its front, absorbs 36.0 by direct transitions. With only the radiative loss of a perfect absorber with that gap, a film's efficiency would be 24.1%.", "The remaining notes are on the crystal's structure and ground state.", "At its size, the gap in r²SCAN is typically 20 to 40% too narrow, by our tests, and can be under half the real one."]}, "run_times": {"this_property": ["Our DFT code, HSE06 single point with band energies (10 atoms, 144 k-points, bands at 2 k-points): 31 min on 16 vCPUs (Intel Xeon).", "Our DFT code, r²SCAN single point with independent-particle optics (10 atoms, 200 k-points, 97 bands, k·p interpolation between the k-points): 70 s on 4 vCPUs (Intel Xeon).", "Our DFT code, r²SCAN single point with independent-particle optics (10 atoms, 200 k-points, 1 k-point for the optics, 39 empty bands): 20 s on 4 vCPUs (Intel Xeon).", "Together these used 8.3 vCPU-hours."]}}